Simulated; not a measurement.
{"formula": "CoTaNbO6", "space_group": "P4_2nm", "property": "Bader charges", "method": {"name": "r²SCAN+U (U = 2.3 eV on Co), with Bader's analysis of the density", "program": "our DFT code", "known_error": "In our tests on over 100 crystals, our DFT code's and VASP's mean charges of an element differed by 0.01 e in the median, and by about 0.3 e at most, in perchlorates, where our DFT code's match a calculation with all the electrons."}, "notes": ["A Bader charge is not an oxidation state: in a salt it's usually smaller, and in an alloy it also counts how the atoms share the space.", "Our own script averages the atoms' charges, and gives any maximum of the density on a bond between two like atoms of a non-metal or metalloid to those atoms.", "The values leave out spin–orbit coupling.", "The remaining notes are on the crystal's structure and ground state.", "In our tests on oxides, the gap in r²SCAN with a U missed measured ones by 0.5 eV on average, and was about as often too wide as too narrow.", "r²SCAN+U can choose the wrong magnetic order, or give one to a crystal that really has none."], "structure": {"cell": {"a": 4.751, "c": 9.152}, "sites": [["Co", "2a", 0, 0, 0], ["Ta", "2a", 0, 0, 0.3314], ["Nb", "2a", 0, 0, 0.6694], ["O", "4c", 0.1889, 0.1889, 0.4997], ["O", "4c", 0.2042, 0.2042, 0.1765], ["O", "4c", 0.2047, 0.2047, 0.8236]], "relaxed_in": "r²SCAN+U (U = 2.3 eV on Co)", "starting_structure": "a calculated one from the Alexandria database"}, "values": {"mean_charges_e": {"Co": 1.47, "Ta": 3.05, "Nb": 2.92, "O": -1.24}, "mean_basin_volumes_Å3": {"Co": 9.2, "Ta": 9.0, "Nb": 8.9, "O": 12.7}}, "ground_state": {"method": "r²SCAN+U", "program": "our DFT code", "energy_above_hull_meV_per_atom": 12, "magnetic_order": "antiferromagnetic"}, "run_times": {"this_property": ["Our DFT code, r²SCAN+U single point with Bader charges (36 atoms, 96 k-points, spin-polarised): 96 s on 16 vCPUs (AMD EPYC)."]}}